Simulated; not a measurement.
{"formula": "HgSO4", "space_group": "Pmn2_1", "property": "orbital make-up of the electronic states", "method": {"name": "r²SCAN, with Löwdin's projections of the states", "program": "our DFT code", "known_error": "In our tests on 61 crystals, our DFT code and VASP agreed within 0.05 eV on a centre and 1 point on a share nine times in ten, but another choice of orbitals often changes a share by 10 to 60% of itself, and typically moves a centre by 0.1 eV, or by 0.3 for an early metal's d and 0.7 for a metal's p."}, "notes": ["Our DFT code projects the states on free atoms' orbitals, made orthogonal by Löwdin's method, and our own script averages over energy, so counts and shares are approximate.", "A shell's centre is the mean energy of the middle 80% of its filled states, over all its element's atoms, and its marks are the means around their 10% and 90% points. Its count includes its share of the bonds, so a formally empty shell has one too.", "What a shell has below the lowest energy that is counted, as in the 2s bands of N, O and F, is left out, so its count can be short.", "Energies are from the valence-band top, and states are counted down to −12 eV, or −17 for Hg 5d. A shell may have gaps between its marks, so its centre is a mean and needn't be a level. Weight in a distant band can pull a mark far out, and the centre too.", "The shares of the highest filled and the lowest empty state are means over any states that are degenerate with them. Those within 0.3 eV can differ, since a flatter band nearby can outweigh that state.", "These states are calculated without spin–orbit coupling, which would split Hg 5d.", "The remaining notes are on the crystal's structure and ground state.", "The gap in r²SCAN is typically 20 to 30% too narrow, by our tests."], "caution": "Some of these results are doubtful; see the notes after them.", "values": {"filled_shells": {"Hg 5d": {"electrons_per_atom": 9.9, "centre_eV": -4.57, "lower_mark_eV": -6.2, "upper_mark_eV": -2.5}, "S 3p": {"electrons_per_atom": 1.2, "centre_eV": -6.33, "lower_mark_eV": -7.4, "upper_mark_eV": -3.5}, "O 2p": {"electrons_per_atom": 4.9, "centre_eV": -3.22, "lower_mark_eV": -7.4, "upper_mark_eV": -0.6}}, "shares_within_0.3_eV_of_the_valence_band_top_percent": {"O 2p": 84, "Hg 5d": 14, "the rest": 2}, "shares_within_0.3_eV_of_the_conduction_band_bottom_percent": {"O 2p": 8, "Hg 5d": 1, "the rest": 91}, "shares_of_the_highest_filled_state_percent": {"O 2p": 83, "Hg 5d": 16, "the rest": 1}, "shares_of_the_lowest_empty_state_percent": {"O 2p": 4, "Hg 5d": 1, "the rest": 94}}, "structure": {"cell": {"a": 6.627, "b": 4.797, "c": 4.849}, "sites": [["Hg", "2a", 0, 0.1758, 0], ["S", "2a", 0, 0.6768, 0.4889], ["O", "2a", 0, 0.3734, 0.4345], ["O", "2a", 0, 0.7145, 0.7909], ["O", "4b", 0.1775, 0.8139, 0.3566]], "relaxed_in": "r²SCAN", "starting_structure": "a measured one from the Crystallography Open Database"}, "ground_state": {"method": "r²SCAN", "program": "our DFT code", "energy_above_hull_meV_per_atom": 0, "magnetic_order": "none"}, "notes_on_the_results": {"notes": ["The rest of the states lies in shells that aren't named, such as most elements' outer s, or in no orbital, as between the atoms. At the conduction-band bottom it is so large that the named shells are a poor description. Most metals' empty p shells aren't projected on, so their neighbours' counts and shares take in part of that weight."]}, "run_times": {"this_property": ["Our DFT code, r²SCAN single point with density of states (12 atoms, 120 k-points, 1,296-point k-mesh for the density of states): 40 s on 16 vCPUs (AMD EPYC)."]}}